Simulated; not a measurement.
{"formula": "Fe3C", "space_group": "Pnma", "property": "relaxed structure and ground state", "method": {"name": "r²SCAN", "program": "VASP 6.6.1", "in_general": "The crystal is relaxed with density functional theory in VASP, a plane-wave PAW code, using r²SCAN, a meta-GGA functional, with spin. DFT starts from a learned potential's guess (PET-MAD or PET-OMat) where that lies near the starting structure, and from the starting structure too where the guess goes far. A few collinear magnetic orders are tried wherever a moment survives, and the relaxation keeps the starting symmetry unless such an order lowers it. All this is at 0 K, for perfectly ordered crystals, without zero-point energy, spin–orbit coupling, a Hubbard U or long-range dispersion forces. VASP gives the energies, forces and stresses, and our own optimiser moves the atoms and the cell, with the stress corrected for the finite cutoff.", "caveats": ["In our tests r²SCAN made most magnetic metals' net moments too large, a few by over half. A weak moment can be several times too large, and even a large one may not be real.", "r²SCAN puts the magnetic metals Cr, Fe and Co too low in energy beside many of their compounds, so one that has been made can seem unstable, most of all where that element is among its competing phases. In our tests, the formation energies of CoSb, Co₂P, Zr₂Co, HfCo₂, FeGe, FeSi and Cr₃Si lay about 0.1 to 0.2 eV per atom above measured ones, but those of Pt's alloys with Cr or Fe (CrPt₃, FePt, FePt₃ and Fe₃Pt) lay about as far below."]}, "notes": ["r²SCAN puts the magnetic metals Cr, Fe and Co too low in energy beside many of their compounds, so one that has been made can seem unstable, most of all where that element is among its competing phases. In our tests, the formation energies of CoSb, Co₂P, Zr₂Co, HfCo₂, FeGe, FeSi and Cr₃Si lay about 0.1 to 0.2 eV per atom above measured ones, but those of Pt's alloys with Cr or Fe (CrPt₃, FePt, FePt₃ and Fe₃Pt) lay about as far below.", "In our tests r²SCAN made most magnetic metals' net moments too large, a few by over half. A weak moment can be several times too large, and even a large one may not be real."], "values": {"volume_Å3_per_atom": 9.6, "density_g_per_cm3": 7.76, "formation_energy_eV_per_atom": 0.156, "cohesive_energy_eV_per_atom": 5.25, "band_gap_eV": 0.0, "magnetic_order": "ferromagnetic", "net_spin_moment_μB_per_formula_unit": 6.99, "largest_atomic_spin_moment_μB": 2.45}, "structure": {"cell": {"a": 5.173, "b": 6.515, "c": 4.56}, "sites": [["Fe", "4c", 0.0397, 0.25, 0.1657], ["Fe", "8d", 0.1749, 0.0616, 0.6627], ["C", "4c", 0.3737, 0.25, 0.9389]], "relaxed_in": "r²SCAN", "starting_structure": "a measured one from the Crystallography Open Database", "before_relaxation": {"space_group": "Pnma", "cell": {"a": 5.092, "b": 6.741, "c": 4.527}, "sites": [["Fe", "4c", 0.0388, 0.25, 0.1578], ["Fe", "8d", 0.1834, 0.0689, 0.6656], ["C", "4c", 0.3764, 0.25, 0.9426]]}}, "measured": ["Measured at an unlisted temperature: a = 5.092 Å, b = 6.741 Å and c = 4.527 Å (Fruchart et al., Journal of Solid State Chemistry, 1984; COD 1008725). The relaxed volume is 1.1% smaller. In the measured cell, the relaxed fractional coordinates put every atom within 0.07 Å of its measured place."], "notes_on_the_results": {"notes": ["Relaxed Fe₃C: space group Pnma, 16 atoms in the primitive cell, 9.60 Å³ per atom, 7.76 g/cm³", "Neighbours: Fe1 has 2 C at 2.00 and 2.01 Å (146° apart) and 12 Fe at 2.44 to 2.70 Å. Fe2 has 3 C (2 at 2.04 and 1 at 2.29 Å, the nearest two 99° apart) and 11 Fe at 2.44 to 2.71 Å. C has 8 Fe (6 at 2.00 to 2.04 and 2 at 2.29 Å).", "Formation energy: 0.156 eV per atom, from ferromagnetic bcc Fe (space group Im-3m) and graphite (space group P6_3/mmc).", "Cohesive energy: 5.25 eV per atom, from free atoms. The elements' own are Fe 4.66, C 7.61. These all leave out spin–orbit coupling, which usually lowers a free atom's energy more than a bound one's, and so would probably lower the crystal's cohesive energy by up to about 0.05 eV per atom.", "Magnetism: ferromagnetic, with a net moment of 6.99 μB per formula unit (μ₀M = 2.121 T). The moments within atomic spheres, whose radii are about 0.4 of each atom's shortest bond and so grow with it, are Fe1 2.45, Fe2 2.33, C −0.17 μB.", "This is the lowest state found from 16 collinear starts. On the structure relaxed from parallel spins, rougher runs with fewer k-points give the states these energies in meV per Fe, by the share of pairs that are opposed: parallel, 0; none of Fe1–Fe2 at 2.44 Å, all of Fe2–Fe2 at 2.48 Å and all of Fe1–Fe2 at 2.51 Å, +150; none of Fe1–Fe2 at 2.44 Å, all of Fe2–Fe2 at 2.48 Å and none of Fe1–Fe2 at 2.51 Å, +169; all of Fe1–Fe2 at 2.44 Å, all of Fe2–Fe2 at 2.48 Å and none of Fe1–Fe2 at 2.51 Å, +186. With each relaxed and with the full k-points, the best other state lies 130 meV per Fe higher. The list leaves out further states, from +202 up.", "Band gap (r²SCAN): none, so it is a metal. The density of states at the Fermi level, averaged over about 0.1 eV, is 0.60 per eV per atom. Its spin polarisation is 40%, in favour of the minority spin."]}, "run_times": {"this_calculation": ["VASP, r²SCAN single point, 2 runs (16 atoms, light settings): 7.1 min (36 k-points, spin-polarised) and 15 min (160 k-points) on 4 vCPUs (Intel Xeon).", "VASP, r²SCAN single point, 17 runs (spin-polarised): from 6.4 min (16 atoms, 160 k-points, light settings) to 34 min (32 atoms, 80 k-points, light settings) on 16 vCPUs, summing to 3.6 h.", "The learned potential PET-OMat, finite-difference Hessian to precondition DFT's relaxation, 7 runs (16 atoms): 7 to 13 s each on 4 vCPUs (AMD EPYC), summing to 65 s.", "VASP, r²SCAN relaxation, 6 runs (16 atoms, 144 k-points, spin-polarised): from 31 min (3 steps) to 2.4 h (8 steps) on 16 vCPUs, summing to 6.7 h.", "VASP, r²SCAN relaxation (16 atoms, 300 k-points, spin-polarised, 4 steps): 29 min on 32 vCPUs (AMD EPYC).", "VASP, r²SCAN single point with band energies (16 atoms, 300 k-points, bands at 148 k-points, spin-polarised): 45 min on 16 vCPUs (AMD EPYC).", "Together these used 193 vCPU-hours."]}}